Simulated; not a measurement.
{"material": "amorphous Ti₀.₉Zn₀.₁O₁.₉ on GaN", "family": "amorphous insulators on GaN and silicon carbide", "design": {"channel": "GaN", "host": "Ti", "guest": "Zn", "share": 0.1, "nitrogen": 0}, "what": "one periodic stack of amorphous Ti₀.₉Zn₀.₁O₁.₉ and GaN(0001), with two interfaces", "formula": "Ga120Ti35Zn4H18N120O83", "method": "Quenched from the melt with the learned potential PET-MAD, and partly relaxed in r²SCAN with the channel's inner planes held. The barriers use this stack's line-up, HSE06 edges for the channel, and dielectric-dependent PBE0 edges for the vibrating glass. The channel is two mirrored halves, whose backs are capped with hydrogen and face each other across a gap.", "check_against_measurements": {"summary": "Barriers for holes were compared with 18 photoemission values from three groups, mostly of simple oxides on GaN. A change of insulator within one group's values was 0.63 eV off, against 1.03 eV for predicting no change, but among the metal oxides alone it was hardly better than predicting no change. Barriers for electrons failed the same check (1.6 eV off, no better than no change), and oxynitrides, the interface's own dipole and the other properties are unchecked.", "properties": {"barrier for holes": {"bar": "missed, with an error in a change of 0.63 eV, where 0.5 was allowed and predicting no change gives 1.03", "least_change_taken_as_resolved": "0.65 eV"}}, "failed": {"barrier for electrons": "an error in a change of 1.63 eV, against a bar of 0.50 and 1.60 for predicting no change"}}, "known_limit": "Against 12 measured cases on GaN and SiC, ten of this method's conduction edges were within about 0.8 eV, as often high as low. MgO's was about 3 eV too low, and that of an oxide of Al and Ti 1.5 eV too high. So a change in the barrier for electrons between insulators was no better than predicting none.", "caveats": ["By our own rule, a cell is partly crystallised if its cations' strongest Bragg peak is over half a perfect crystal's. Glassy ones have 0.15 to 0.4 of it, and some lie between.", "The hybrid's gaps of these glasses can miss those of real films by about 2 eV either way. Silica's is 9.9 eV against a measured 8.9 (Afanas'ev and Stesmans, 2000), and MgO's barriers on GaN are 2.3 eV for holes and 0.1 for electrons, against a measured 1.2 and 2.8 (Supardan and colleagues, 2019)."], "against_photoemission": "This very pair wasn't compared. In the check's TiO₂ on GaN, the insulator's conduction edge over the channel's valence edge is 0.53 eV above one group's measured value, and the barrier for holes is 0.34 eV above one group's measured value. This design may miss by another amount.", "quench_ps": 13.8, "partly_crystallised": false, "strongest_bragg_peak_of_the_cations": 0.181, "barriers_ev": {"electrons": 0.831, "holes": 0.629}, "r2scan_gap_at_one_k_point_ev": 2.134, "largest_force_left_ev_angstrom": 0.082, "structure_from_learned_potential": {"lattice_angstrom": [[9.567, 5.524, 0.0], [-9.567, 5.524, 0.0], [0.0, 0.0, 46.14]], "sites_fractional": [["Ga", 0.0011, 0.5034, 0.608], ["Ga", 0.1666, 0.8347, 0.6068], ["Ga", 0.9981, 0.0019, 0.6076], ["Ga", 0.1627, 0.3321, 0.6103], ["Ga", 0.3304, 0.6671, 0.6082], ["Ga", 0.3329, 0.1644, 0.6073], ["Ga", 0.4993, 0.4994, 0.6061], ["Ga", 0.6685, 0.8343, 0.6081], ["Ga", 0.4978, 0.9988, 0.606], ["Ga", 0.6626, 0.3377, 0.6093], ["Ga", 0.8356, 0.671, 0.6082], ["Ga", 0.8257, 0.1634, 0.6092], ["N", 0.1665, 0.6679, 0.5936], ["N", 0.3312, 0.9985, 0.5923], ["N", 0.1663, 0.1686, 0.595], ["N", 0.329, 0.4984, 0.5949], ["N", 0.4996, 0.8308, 0.5941], ["N", 0.4977, 0.3323, 0.5935], ["N", 0.6682, 0.6678, 0.5938], ["N", 0.8321, 0.0023, 0.5939], ["N", 0.6645, 0.1714, 0.5947], ["N", 0.8321, 0.5009, 0.5948], ["N", 0.0009, 0.8366, 0.5935], ["N", 0.9951, 0.3317, 0.5957], ["Ga", 0.1669, 0.667, 0.5516], ["Ga", 0.3329, 0.9997, 0.5511], ["Ga", 0.1667, 0.1672, 0.5524], ["Ga", 0.3321, 0.4994, 0.5523], ["Ga", 0.5, 0.8325, 0.5519], ["Ga", 0.5001, 0.3328, 0.5516], ["Ga", 0.6675, 0.6673, 0.5518], ["Ga", 0.8331, 0.0004, 0.5519], ["Ga", 0.6669, 0.168, 0.5522], ["Ga", 0.833, 0.5, 0.5523], ["Ga", 0.0002, 0.8338, 0.5516], ["Ga", 0.9993, 0.3327, 0.5527], ["N", 0.0, 0.5, 0.5379], ["N", 0.1667, 0.8333, 0.5379], ["N", 0.0, 0.0, 0.5379], ["N", 0.1667, 0.3333, 0.5379], ["N", 0.3333, 0.6667, 0.5379], ["N", 0.3333, 0.1667, 0.5379], ["N", 0.5, 0.5, 0.5379], ["N", 0.6667, 0.8333, 0.5379], ["N", 0.5, 0.0, 0.5379], ["N", 0.6667, 0.3333, 0.5379], ["N", 0.8333, 0.6667, 0.5379], ["N", 0.8333, 0.1667, 0.5379], ["Ga", 0.0, 0.5, 0.4955], ["Ga", 0.1667, 0.8333, 0.4955], ["Ga", 0.0, 0.0, 0.4955], ["Ga", 0.1667, 0.3333, 0.4955], ["Ga", 0.3333, 0.6667, 0.4955], ["Ga", 0.3333, 0.1667, 0.4955], ["Ga", 0.5, 0.5, 0.4955], ["Ga", 0.6667, 0.8333, 0.4955], ["Ga", 0.5, 0.0, 0.4955], ["Ga", 0.6667, 0.3333, 0.4955], ["Ga", 0.8333, 0.6667, 0.4955], ["Ga", 0.8333, 0.1667, 0.4955], ["N", 0.1667, 0.6667, 0.4816], ["N", 0.3333, 1.0, 0.4816], ["N", 0.1667, 0.1667, 0.4816], ["N", 0.3333, 0.5, 0.4816], ["N", 0.5, 0.8333, 0.4816], ["N", 0.5, 0.3333, 0.4816], ["N", 0.6667, 0.6667, 0.4816], ["N", 0.8333, 1.0, 0.4816], ["N", 0.6667, 0.1667, 0.4816], ["N", 0.8333, 0.5, 0.4816], ["N", 0.0, 0.8333, 0.4816], ["N", 1.0, 0.3333, 0.4816], ["Ga", 0.1667, 0.6667, 0.4392], ["Ga", 0.3333, 1.0, 0.4392], ["Ga", 0.1667, 0.1667, 0.4392], ["Ga", 0.3333, 0.5, 0.4392], ["Ga", 0.5, 0.8333, 0.4392], ["Ga", 0.5, 0.3333, 0.4392], ["Ga", 0.6667, 0.6667, 0.4392], ["Ga", 0.8333, 1.0, 0.4392], ["Ga", 0.6667, 0.1667, 0.4392], ["Ga", 0.8333, 0.5, 0.4392], ["Ga", 0.0, 0.8333, 0.4392], ["Ga", 1.0, 0.3333, 0.4392], ["N", 0.0, 0.5, 0.4254], ["N", 0.1667, 0.8333, 0.4254], ["N", 0.0, 0.0, 0.4254], ["N", 0.1667, 0.3333, 0.4254], ["N", 0.3333, 0.6667, 0.4254], ["N", 0.3333, 0.1667, 0.4254], ["N", 0.5, 0.5, 0.4254], ["N", 0.6667, 0.8333, 0.4254], ["N", 0.5, 0.0, 0.4254], ["N", 0.6667, 0.3333, 0.4254], ["N", 0.8333, 0.6667, 0.4254], ["N", 0.8333, 0.1667, 0.4254], ["Ga", 0.0, 0.5, 0.3829], ["Ga", 0.1667, 0.8333, 0.3829], ["Ga", 0.0, 0.0, 0.3829], ["Ga", 0.1667, 0.3333, 0.3829], ["Ga", 0.3333, 0.6667, 0.3829], ["Ga", 0.3333, 0.1667, 0.3829], ["Ga", 0.5, 0.5, 0.3829], ["Ga", 0.6667, 0.8333, 0.3829], ["Ga", 0.5, 0.0, 0.3829], ["Ga", 0.6667, 0.3333, 0.3829], ["Ga", 0.8333, 0.6667, 0.3829], ["Ga", 0.8333, 0.1667, 0.3829], ["N", 0.1667, 0.6667, 0.3691], ["N", 0.3333, 1.0, 0.3691], ["N", 0.1667, 0.1667, 0.3691], ["N", 0.3333, 0.5, 0.3691], ["N", 0.5, 0.8333, 0.3691], ["N", 0.5, 0.3333, 0.3691], ["N", 0.6667, 0.6667, 0.3691], ["N", 0.8333, 1.0, 0.3691], ["N", 0.6667, 0.1667, 0.3691], ["N", 0.8333, 0.5, 0.3691], ["N", 0.0, 0.8333, 0.3691], ["N", 1.0, 0.3333, 0.3691], ["H", 0.3333, 1.0, 0.347], ["H", 0.1667, 0.1667, 0.347], ["H", 0.3333, 0.5, 0.347], ["H", 0.5, 0.8333, 0.347], ["H", 0.6667, 0.6667, 0.347], ["H", 0.6667, 0.1667, 0.347], ["H", 0.8333, 0.5, 0.347], ["H", 0.0, 0.8333, 0.347], ["H", 1.0, 0.3333, 0.347], ["Ga", 0.0046, 0.5005, 0.9998], ["Ga", 0.1626, 0.8329, 0.0016], ["Ga", 0.997, 0.0024, 0.0015], ["Ga", 0.163, 0.334, 0.9979], ["Ga", 0.3324, 0.6758, 0.9989], ["Ga", 0.3356, 0.1673, 0.0004], ["Ga", 0.4975, 0.4992, 0.0004], ["Ga", 0.6648, 0.8339, 0.0006], ["Ga", 0.5017, 0.0019, 0.0026], ["Ga", 0.6661, 0.3341, 0.9998], ["Ga", 0.8281, 0.6623, 0.0003], ["Ga", 0.8337, 0.1679, 0.0035], ["N", 0.1657, 0.6693, 0.0147], ["N", 0.331, 0.9977, 0.0144], ["N", 0.1678, 0.1688, 0.0129], ["N", 0.3301, 0.5038, 0.0114], ["N", 0.4995, 0.8341, 0.0149], ["N", 0.4995, 0.3346, 0.0147], ["N", 0.6646, 0.6669, 0.0139], ["N", 0.8314, 0.9986, 0.0155], ["N", 0.6682, 0.1714, 0.0155], ["N", 0.8361, 0.5003, 0.0132], ["N", 0.9948, 0.8326, 0.0137], ["N", 0.001, 0.3338, 0.0148], ["Ga", 0.1668, 0.6668, 0.0565], ["Ga", 0.333, 0.9997, 0.0566], ["Ga", 0.1673, 0.1676, 0.0558], ["Ga", 0.3325, 0.5006, 0.0552], ["Ga", 0.4998, 0.8329, 0.0566], ["Ga", 0.5003, 0.3335, 0.0564], ["Ga", 0.6665, 0.6669, 0.0563], ["Ga", 0.8329, 0.9992, 0.0571], ["Ga", 0.667, 0.1679, 0.0571], ["Ga", 0.834, 0.4997, 0.0559], ["Ga", 0.9991, 0.833, 0.0563], ["Ga", 0.001, 0.3339, 0.0566], ["N", 0.0, 0.5, 0.0702], ["N", 0.1667, 0.8333, 0.0702], ["N", 0.0, 0.0, 0.0702], ["N", 0.1667, 0.3333, 0.0702], ["N", 0.3333, 0.6667, 0.0702], ["N", 0.3333, 0.1667, 0.0702], ["N", 0.5, 0.5, 0.0702], ["N", 0.6667, 0.8333, 0.0702], ["N", 0.5, 0.0, 0.0702], ["N", 0.6667, 0.3333, 0.0702], ["N", 0.8333, 0.6667, 0.0702], ["N", 0.8333, 0.1667, 0.0702], ["Ga", 0.0, 0.5, 0.1126], ["Ga", 0.1667, 0.8333, 0.1126], ["Ga", 0.0, 0.0, 0.1126], ["Ga", 0.1667, 0.3333, 0.1126], ["Ga", 0.3333, 0.6667, 0.1126], ["Ga", 0.3333, 0.1667, 0.1126], ["Ga", 0.5, 0.5, 0.1126], ["Ga", 0.6667, 0.8333, 0.1126], ["Ga", 0.5, 0.0, 0.1126], ["Ga", 0.6667, 0.3333, 0.1126], ["Ga", 0.8333, 0.6667, 0.1126], ["Ga", 0.8333, 0.1667, 0.1126], ["N", 0.1667, 0.6667, 0.1265], ["N", 0.3333, 1.0, 0.1265], ["N", 0.1667, 0.1667, 0.1265], ["N", 0.3333, 0.5, 0.1265], ["N", 0.5, 0.8333, 0.1265], ["N", 0.5, 0.3333, 0.1265], ["N", 0.6667, 0.6667, 0.1265], ["N", 0.8333, 1.0, 0.1265], ["N", 0.6667, 0.1667, 0.1265], ["N", 0.8333, 0.5, 0.1265], ["N", 0.0, 0.8333, 0.1265], ["N", 1.0, 0.3333, 0.1265], ["Ga", 0.1667, 0.6667, 0.1689], ["Ga", 0.3333, 1.0, 0.1689], ["Ga", 0.1667, 0.1667, 0.1689], ["Ga", 0.3333, 0.5, 0.1689], ["Ga", 0.5, 0.8333, 0.1689], ["Ga", 0.5, 0.3333, 0.1689], ["Ga", 0.6667, 0.6667, 0.1689], ["Ga", 0.8333, 1.0, 0.1689], ["Ga", 0.6667, 0.1667, 0.1689], ["Ga", 0.8333, 0.5, 0.1689], ["Ga", 0.0, 0.8333, 0.1689], ["Ga", 1.0, 0.3333, 0.1689], ["N", 0.0, 0.5, 0.1827], ["N", 0.1667, 0.8333, 0.1827], ["N", 0.0, 0.0, 0.1827], ["N", 0.1667, 0.3333, 0.1827], ["N", 0.3333, 0.6667, 0.1827], ["N", 0.3333, 0.1667, 0.1827], ["N", 0.5, 0.5, 0.1827], ["N", 0.6667, 0.8333, 0.1827], ["N", 0.5, 0.0, 0.1827], ["N", 0.6667, 0.3333, 0.1827], ["N", 0.8333, 0.6667, 0.1827], ["N", 0.8333, 0.1667, 0.1827], ["Ga", 0.0, 0.5, 0.2252], ["Ga", 0.1667, 0.8333, 0.2252], ["Ga", 0.0, 0.0, 0.2252], ["Ga", 0.1667, 0.3333, 0.2252], ["Ga", 0.3333, 0.6667, 0.2252], ["Ga", 0.3333, 0.1667, 0.2252], ["Ga", 0.5, 0.5, 0.2252], ["Ga", 0.6667, 0.8333, 0.2252], ["Ga", 0.5, 0.0, 0.2252], ["Ga", 0.6667, 0.3333, 0.2252], ["Ga", 0.8333, 0.6667, 0.2252], ["Ga", 0.8333, 0.1667, 0.2252], ["N", 0.1667, 0.6667, 0.239], ["N", 0.3333, 1.0, 0.239], ["N", 0.1667, 0.1667, 0.239], ["N", 0.3333, 0.5, 0.239], ["N", 0.5, 0.8333, 0.239], ["N", 0.5, 0.3333, 0.239], ["N", 0.6667, 0.6667, 0.239], ["N", 0.8333, 1.0, 0.239], ["N", 0.6667, 0.1667, 0.239], ["N", 0.8333, 0.5, 0.239], ["N", 0.0, 0.8333, 0.239], ["N", 1.0, 0.3333, 0.239], ["H", 0.3333, 1.0, 0.2611], ["H", 0.1667, 0.1667, 0.2611], ["H", 0.3333, 0.5, 0.2611], ["H", 0.5, 0.8333, 0.2611], ["H", 0.6667, 0.6667, 0.2611], ["H", 0.6667, 0.1667, 0.2611], ["H", 0.8333, 0.5, 0.2611], ["H", 0.0, 0.8333, 0.2611], ["H", 1.0, 0.3333, 0.2611], ["Ti", 0.6889, 0.0162, 0.9445], ["O", 0.0199, 0.4831, 0.8007], ["O", 0.3196, 0.6579, 0.649], ["Ti", 0.2169, 0.8995, 0.759], ["Ti", 0.6296, 0.6186, 0.8707], ["Ti", 0.2037, 0.8524, 0.8261], ["O", 0.5186, 0.4996, 0.9609], ["O", 0.1928, 0.2722, 0.7094], ["O", 0.2783, 0.7332, 0.8241], ["O", 0.5257, 0.5855, 0.6953], ["Zn", 0.4957, 0.6724, 0.6615], ["O", 0.2632, 0.476, 0.9045], ["O", 0.3669, 0.9733, 0.9205], ["O", 0.6395, 0.9408, 0.6986], ["O", 0.6586, 0.1496, 0.9171], ["O", 0.8208, 0.659, 0.9588], ["O", 0.8152, 0.8662, 0.804], ["Zn", 0.8567, 0.5107, 0.6677], ["O", 0.6694, 0.8294, 0.648], ["O", 0.1027, 0.1328, 0.9103], ["Ti", 0.0813, 0.3074, 0.6861], ["Ti", 0.8096, 0.1943, 0.8961], ["O", 0.9429, 0.212, 0.8057], ["Ti", 0.974, 0.598, 0.7853], ["O", 0.4451, 0.6673, 0.8585], ["O", 0.3032, 0.1235, 0.7475], ["Ti", 0.4885, 0.1448, 0.9379], ["Ti", 0.0094, 0.1624, 0.936], ["O", 0.663, 0.9711, 0.832], ["O", 0.0388, 0.8471, 0.7466], ["Ti", 0.5197, 0.6223, 0.7329], ["O", 0.1747, 0.7203, 0.7656], ["O", 0.8712, 0.6866, 0.6475], ["Ti", 0.1059, 0.386, 0.815], ["O", 0.1382, 0.5005, 0.696], ["Ti", 0.5758, 0.4514, 0.6774], ["O", 0.8938, 0.5647, 0.7462], ["O", 0.6631, 0.3483, 0.9601], ["O", 0.816, 0.0437, 0.9122], ["O", 0.0232, 0.5341, 0.6477], ["O", 0.2754, 0.9818, 0.7951], ["Zn", 0.315, 0.668, 0.771], ["Ti", 0.2948, 0.4833, 0.866], ["O", 0.6643, 0.3606, 0.6503], ["O", 0.9835, 0.9909, 0.9604], ["O", 0.2642, 0.3589, 0.8285], ["O", 0.8103, 0.3367, 0.6947], ["Ti", 0.8018, 0.1809, 0.7803], ["O", 0.6969, 0.7276, 0.7495], ["O", 0.1566, 0.649, 0.913], ["O", 0.5319, 0.309, 0.9133], ["O", 0.3357, 0.7404, 0.9612], ["O", 0.7341, 0.5259, 0.7029], ["Ti", 0.1026, 0.0105, 0.8788], ["Ti", 0.4673, 0.1666, 0.7687], ["O", 0.6555, 0.8579, 0.9614], ["Ti", 0.9111, 0.7171, 0.7211], ["O", 0.7672, 0.2041, 0.8595], ["O", 0.9935, 0.0441, 0.8551], ["O", 0.189, 0.0056, 0.6914], ["Ti", 0.6073, 0.1184, 0.8359], ["Ti", 0.6359, 0.4357, 0.8192], ["O", 0.7143, 0.5385, 0.853], ["O", 0.4504, 0.3032, 0.6959], ["O", 0.7809, 0.49, 0.7977], ["Ti", 0.3879, 0.4257, 0.7951], ["O", 0.972, 0.9787, 0.6475], ["Ti", 0.4605, 0.2845, 0.8761], ["O", 0.5105, 0.506, 0.6454], ["Ti", 0.2788, 0.1722, 0.7102], ["Ti", 0.1273, 0.4813, 0.9283], ["O", 0.1292, 0.8256, 0.9604], ["Ti", 0.3432, 0.9994, 0.6656], ["Ti", 0.7762, 0.3879, 0.7287], ["O", 0.9258, 0.139, 0.6931], ["O", 0.0319, 0.7425, 0.8106], ["Zn", 0.6587, 0.1857, 0.67], ["O", 0.4916, 0.0779, 0.6958], ["O", 0.4464, 0.7377, 0.7375], ["O", 0.2487, 0.4837, 0.7869], ["O", 0.0015, 0.8596, 0.908], ["O", 0.6693, 0.6013, 0.9076], ["O", 0.5475, 0.0416, 0.9639], ["O", 0.1401, 0.3096, 0.9579], ["Ti", 0.784, 0.9897, 0.6738], ["O", 0.4483, 0.4404, 0.8713], ["O", 0.37, 0.1548, 0.9621], ["Ti", 0.6398, 0.4856, 0.9394], ["O", 0.1717, 0.8429, 0.6476], ["O", 0.5479, 0.5438, 0.8129], ["O", 0.7739, 0.1197, 0.6483], ["O", 0.2907, 0.1491, 0.8756], ["O", 0.4613, 0.2955, 0.7949], ["O", 0.0212, 0.7008, 0.6942], ["Ti", 0.9717, 0.8293, 0.9442], ["Ti", 0.6836, 0.837, 0.7775], ["O", 0.0603, 0.5035, 0.9626], ["O", 0.1495, 0.8944, 0.8591], ["O", 0.3122, 0.8151, 0.6943], ["O", 0.3455, 0.1405, 0.6461], ["O", 0.7376, 0.8065, 0.8627], ["O", 0.4793, 0.9899, 0.6451], ["O", 0.1265, 0.4519, 0.8524], ["O", 0.5062, 0.7665, 0.7955], ["O", 0.1353, 0.3153, 0.6498], ["O", 0.7368, 0.01, 0.7643], ["Ti", 0.8193, 0.9469, 0.8382], ["O", 0.6293, 0.1625, 0.7965], ["Ti", 0.1726, 0.6441, 0.6739], ["Ti", 0.003, 0.8535, 0.6673], ["Ti", 0.4703, 0.9176, 0.7149], ["O", 0.4415, 0.9677, 0.8441], ["O", 0.8416, 0.1456, 0.9639], ["O", 0.4171, 0.9717, 0.7499], ["O", 0.8534, 0.3035, 0.7523], ["Ti", 0.2554, 0.7994, 0.9357], ["O", 0.9775, 0.3165, 0.9143], ["Ti", 0.461, 0.8037, 0.8323], ["O", 0.5633, 0.2642, 0.8457], ["O", 0.8828, 0.8375, 0.6968], ["O", 0.4332, 0.4724, 0.7554], ["O", 0.5979, 0.2782, 0.7449]]}, "structure_after_r2scan": {"lattice_angstrom": [[9.567, 5.524, 0.0], [-9.567, 5.524, 0.0], [0.0, 0.0, 46.14]], "sites_fractional": [["Ga", 0.0022, 0.5009, 0.6077], ["Ga", 0.1661, 0.832, 0.606], ["Ga", 0.9987, 0.9988, 0.6078], ["Ga", 0.1648, 0.3295, 0.6098], ["Ga", 0.3312, 0.6645, 0.608], ["Ga", 0.3326, 0.1627, 0.6074], ["Ga", 0.5002, 0.4979, 0.6066], ["Ga", 0.6694, 0.8335, 0.6084], ["Ga", 0.4997, 0.9992, 0.6069], ["Ga", 0.664, 0.3364, 0.609], ["Ga", 0.8361, 0.6676, 0.6084], ["Ga", 0.8278, 0.1641, 0.6081], ["N", 0.1674, 0.6657, 0.5935], ["N", 0.3328, 0.9971, 0.5926], ["N", 0.166, 0.1651, 0.5947], ["N", 0.3306, 0.4967, 0.5947], ["N", 0.5004, 0.8309, 0.5946], ["N", 0.498, 0.3308, 0.5938], ["N", 0.6692, 0.6671, 0.5942], ["N", 0.8331, 0.0008, 0.5941], ["N", 0.6651, 0.1702, 0.5943], ["N", 0.8336, 0.499, 0.5946], ["N", 0.0002, 0.8337, 0.5933], ["N", 0.9979, 0.3306, 0.5953], ["Ga", 0.167, 0.6666, 0.5515], ["Ga", 0.3333, 0.9998, 0.5512], ["Ga", 0.1666, 0.1666, 0.5523], ["Ga", 0.3325, 0.4992, 0.5522], ["Ga", 0.5001, 0.8329, 0.5521], ["Ga", 0.5, 0.3327, 0.5518], ["Ga", 0.6677, 0.6673, 0.552], ["Ga", 0.8333, 0.0001, 0.5519], ["Ga", 0.6666, 0.1678, 0.5521], ["Ga", 0.8332, 0.4998, 0.5522], ["Ga", 0.9998, 0.8334, 0.5516], ["Ga", 0.9998, 0.3327, 0.5525], ["N", 0.0, 0.5, 0.5379], ["N", 0.1667, 0.8333, 0.5379], ["N", 0.0, 0.0, 0.5379], ["N", 0.1667, 0.3333, 0.5379], ["N", 0.3333, 0.6667, 0.5379], ["N", 0.3333, 0.1667, 0.5379], ["N", 0.5, 0.5, 0.5379], ["N", 0.6667, 0.8333, 0.5379], ["N", 0.5, 0.0, 0.5379], ["N", 0.6667, 0.3333, 0.5379], ["N", 0.8333, 0.6667, 0.5379], ["N", 0.8333, 0.1667, 0.5379], ["Ga", 0.0, 0.5, 0.4955], ["Ga", 0.1667, 0.8333, 0.4955], ["Ga", 0.0, 0.0, 0.4955], ["Ga", 0.1667, 0.3333, 0.4955], ["Ga", 0.3333, 0.6667, 0.4955], ["Ga", 0.3333, 0.1667, 0.4955], ["Ga", 0.5, 0.5, 0.4955], ["Ga", 0.6667, 0.8333, 0.4955], ["Ga", 0.5, 0.0, 0.4955], ["Ga", 0.6667, 0.3333, 0.4955], ["Ga", 0.8333, 0.6667, 0.4955], ["Ga", 0.8333, 0.1667, 0.4955], ["N", 0.1667, 0.6667, 0.4816], ["N", 0.3333, 1.0, 0.4816], ["N", 0.1667, 0.1667, 0.4816], ["N", 0.3333, 0.5, 0.4816], ["N", 0.5, 0.8333, 0.4816], ["N", 0.5, 0.3333, 0.4816], ["N", 0.6667, 0.6667, 0.4816], ["N", 0.8333, 1.0, 0.4816], ["N", 0.6667, 0.1667, 0.4816], ["N", 0.8333, 0.5, 0.4816], ["N", 0.0, 0.8333, 0.4816], ["N", 1.0, 0.3333, 0.4816], ["Ga", 0.1667, 0.6667, 0.4392], ["Ga", 0.3333, 1.0, 0.4392], ["Ga", 0.1667, 0.1667, 0.4392], ["Ga", 0.3333, 0.5, 0.4392], ["Ga", 0.5, 0.8333, 0.4392], ["Ga", 0.5, 0.3333, 0.4392], ["Ga", 0.6667, 0.6667, 0.4392], ["Ga", 0.8333, 1.0, 0.4392], ["Ga", 0.6667, 0.1667, 0.4392], ["Ga", 0.8333, 0.5, 0.4392], ["Ga", 0.0, 0.8333, 0.4392], ["Ga", 1.0, 0.3333, 0.4392], ["N", 0.0, 0.5, 0.4254], ["N", 0.1667, 0.8333, 0.4254], ["N", 0.0, 0.0, 0.4254], ["N", 0.1667, 0.3333, 0.4254], ["N", 0.3333, 0.6667, 0.4254], ["N", 0.3333, 0.1667, 0.4254], ["N", 0.5, 0.5, 0.4254], ["N", 0.6667, 0.8333, 0.4254], ["N", 0.5, 0.0, 0.4254], ["N", 0.6667, 0.3333, 0.4254], ["N", 0.8333, 0.6667, 0.4254], ["N", 0.8333, 0.1667, 0.4254], ["Ga", 0.0, 0.5, 0.3829], ["Ga", 0.1667, 0.8333, 0.3829], ["Ga", 0.0, 0.0, 0.3829], ["Ga", 0.1667, 0.3333, 0.3829], ["Ga", 0.3333, 0.6667, 0.3829], ["Ga", 0.3333, 0.1667, 0.3829], ["Ga", 0.5, 0.5, 0.3829], ["Ga", 0.6667, 0.8333, 0.3829], ["Ga", 0.5, 0.0, 0.3829], ["Ga", 0.6667, 0.3333, 0.3829], ["Ga", 0.8333, 0.6667, 0.3829], ["Ga", 0.8333, 0.1667, 0.3829], ["N", 0.1667, 0.6667, 0.3691], ["N", 0.3333, 1.0, 0.3691], ["N", 0.1667, 0.1667, 0.3691], ["N", 0.3333, 0.5, 0.3691], ["N", 0.5, 0.8333, 0.3691], ["N", 0.5, 0.3333, 0.3691], ["N", 0.6667, 0.6667, 0.3691], ["N", 0.8333, 1.0, 0.3691], ["N", 0.6667, 0.1667, 0.3691], ["N", 0.8333, 0.5, 0.3691], ["N", 0.0, 0.8333, 0.3691], ["N", 1.0, 0.3333, 0.3691], ["H", 0.3333, 1.0, 0.347], ["H", 0.1667, 0.1667, 0.347], ["H", 0.3333, 0.5, 0.347], ["H", 0.5, 0.8333, 0.347], ["H", 0.6667, 0.6667, 0.347], ["H", 0.6667, 0.1667, 0.347], ["H", 0.8333, 0.5, 0.347], ["H", 0.0, 0.8333, 0.347], ["H", 1.0, 0.3333, 0.347], ["Ga", 0.0048, 0.5005, 0.9991], ["Ga", 0.1641, 0.8324, 0.0013], ["Ga", 0.9982, 0.0027, 0.0016], ["Ga", 0.1648, 0.3349, 0.9978], ["Ga", 0.3341, 0.6757, 0.999], ["Ga", 0.337, 0.1673, 0.9999], ["Ga", 0.4986, 0.4993, 0.0], ["Ga", 0.6662, 0.8344, 0.0005], ["Ga", 0.5036, 0.0027, 0.0023], ["Ga", 0.6673, 0.3351, 0.9994], ["Ga", 0.8286, 0.6622, 0.9999], ["Ga", 0.8352, 0.1686, 0.0034], ["N", 0.1667, 0.6689, 0.0144], ["N", 0.3324, 0.9978, 0.0141], ["N", 0.1694, 0.1695, 0.0127], ["N", 0.3318, 0.5039, 0.0115], ["N", 0.5011, 0.8349, 0.0148], ["N", 0.5005, 0.3347, 0.0144], ["N", 0.6655, 0.667, 0.0137], ["N", 0.8327, 0.9991, 0.0155], ["N", 0.6695, 0.1722, 0.0152], ["N", 0.837, 0.5009, 0.0131], ["N", 0.9963, 0.8327, 0.0134], ["N", 0.0028, 0.3348, 0.0146], ["Ga", 0.1667, 0.6667, 0.0563], ["Ga", 0.3331, 0.9997, 0.0564], ["Ga", 0.1676, 0.1679, 0.0557], ["Ga", 0.3328, 0.5006, 0.0552], ["Ga", 0.4999, 0.8331, 0.0566], ["Ga", 0.5004, 0.3336, 0.0563], ["Ga", 0.6666, 0.6668, 0.0561], ["Ga", 0.8329, 0.9993, 0.0571], ["Ga", 0.6672, 0.1682, 0.0569], ["Ga", 0.8341, 0.4998, 0.0557], ["Ga", 0.9991, 0.8328, 0.0562], ["Ga", 0.0011, 0.3342, 0.0564], ["N", 0.0, 0.5, 0.0702], ["N", 0.1667, 0.8333, 0.0702], ["N", 0.0, 0.0, 0.0702], ["N", 0.1667, 0.3333, 0.0702], ["N", 0.3333, 0.6667, 0.0702], ["N", 0.3333, 0.1667, 0.0702], ["N", 0.5, 0.5, 0.0702], ["N", 0.6667, 0.8333, 0.0702], ["N", 0.5, 0.0, 0.0702], ["N", 0.6667, 0.3333, 0.0702], ["N", 0.8333, 0.6667, 0.0702], ["N", 0.8333, 0.1667, 0.0702], ["Ga", 0.0, 0.5, 0.1126], ["Ga", 0.1667, 0.8333, 0.1126], ["Ga", 0.0, 0.0, 0.1126], ["Ga", 0.1667, 0.3333, 0.1126], ["Ga", 0.3333, 0.6667, 0.1126], ["Ga", 0.3333, 0.1667, 0.1126], ["Ga", 0.5, 0.5, 0.1126], ["Ga", 0.6667, 0.8333, 0.1126], ["Ga", 0.5, 0.0, 0.1126], ["Ga", 0.6667, 0.3333, 0.1126], ["Ga", 0.8333, 0.6667, 0.1126], ["Ga", 0.8333, 0.1667, 0.1126], ["N", 0.1667, 0.6667, 0.1265], ["N", 0.3333, 1.0, 0.1265], ["N", 0.1667, 0.1667, 0.1265], ["N", 0.3333, 0.5, 0.1265], ["N", 0.5, 0.8333, 0.1265], ["N", 0.5, 0.3333, 0.1265], ["N", 0.6667, 0.6667, 0.1265], ["N", 0.8333, 1.0, 0.1265], ["N", 0.6667, 0.1667, 0.1265], ["N", 0.8333, 0.5, 0.1265], ["N", 0.0, 0.8333, 0.1265], ["N", 1.0, 0.3333, 0.1265], ["Ga", 0.1667, 0.6667, 0.1689], ["Ga", 0.3333, 1.0, 0.1689], ["Ga", 0.1667, 0.1667, 0.1689], ["Ga", 0.3333, 0.5, 0.1689], ["Ga", 0.5, 0.8333, 0.1689], ["Ga", 0.5, 0.3333, 0.1689], ["Ga", 0.6667, 0.6667, 0.1689], ["Ga", 0.8333, 1.0, 0.1689], ["Ga", 0.6667, 0.1667, 0.1689], ["Ga", 0.8333, 0.5, 0.1689], ["Ga", 0.0, 0.8333, 0.1689], ["Ga", 1.0, 0.3333, 0.1689], ["N", 0.0, 0.5, 0.1827], ["N", 0.1667, 0.8333, 0.1827], ["N", 0.0, 0.0, 0.1827], ["N", 0.1667, 0.3333, 0.1827], ["N", 0.3333, 0.6667, 0.1827], ["N", 0.3333, 0.1667, 0.1827], ["N", 0.5, 0.5, 0.1827], ["N", 0.6667, 0.8333, 0.1827], ["N", 0.5, 0.0, 0.1827], ["N", 0.6667, 0.3333, 0.1827], ["N", 0.8333, 0.6667, 0.1827], ["N", 0.8333, 0.1667, 0.1827], ["Ga", 0.0, 0.5, 0.2252], ["Ga", 0.1667, 0.8333, 0.2252], ["Ga", 0.0, 0.0, 0.2252], ["Ga", 0.1667, 0.3333, 0.2252], ["Ga", 0.3333, 0.6667, 0.2252], ["Ga", 0.3333, 0.1667, 0.2252], ["Ga", 0.5, 0.5, 0.2252], ["Ga", 0.6667, 0.8333, 0.2252], ["Ga", 0.5, 0.0, 0.2252], ["Ga", 0.6667, 0.3333, 0.2252], ["Ga", 0.8333, 0.6667, 0.2252], ["Ga", 0.8333, 0.1667, 0.2252], ["N", 0.1667, 0.6667, 0.239], ["N", 0.3333, 1.0, 0.239], ["N", 0.1667, 0.1667, 0.239], ["N", 0.3333, 0.5, 0.239], ["N", 0.5, 0.8333, 0.239], ["N", 0.5, 0.3333, 0.239], ["N", 0.6667, 0.6667, 0.239], ["N", 0.8333, 1.0, 0.239], ["N", 0.6667, 0.1667, 0.239], ["N", 0.8333, 0.5, 0.239], ["N", 0.0, 0.8333, 0.239], ["N", 1.0, 0.3333, 0.239], ["H", 0.3333, 1.0, 0.2611], ["H", 0.1667, 0.1667, 0.2611], ["H", 0.3333, 0.5, 0.2611], ["H", 0.5, 0.8333, 0.2611], ["H", 0.6667, 0.6667, 0.2611], ["H", 0.6667, 0.1667, 0.2611], ["H", 0.8333, 0.5, 0.2611], ["H", 0.0, 0.8333, 0.2611], ["H", 1.0, 0.3333, 0.2611], ["Ti", 0.6932, 0.0165, 0.9447], ["O", 0.0022, 0.4519, 0.8018], ["O", 0.3221, 0.6506, 0.6485], ["Ti", 0.2163, 0.885, 0.7622], ["Ti", 0.627, 0.6265, 0.8702], ["Ti", 0.1778, 0.8257, 0.8271], ["O", 0.5175, 0.4985, 0.9604], ["O", 0.2052, 0.248, 0.7088], ["O", 0.2791, 0.7327, 0.8297], ["O", 0.5466, 0.5963, 0.6963], ["Zn", 0.4984, 0.6686, 0.6623], ["O", 0.2633, 0.4653, 0.9038], ["O", 0.3702, 0.9713, 0.9204], ["O", 0.6328, 0.96, 0.6979], ["O", 0.6629, 0.1482, 0.916], ["O", 0.8209, 0.6596, 0.9585], ["O", 0.8198, 0.8565, 0.8061], ["Zn", 0.8572, 0.4942, 0.6677], ["O", 0.6697, 0.8337, 0.6487], ["O", 0.1091, 0.1333, 0.9108], ["Ti", 0.0979, 0.2906, 0.686], ["Ti", 0.8168, 0.1907, 0.8963], ["O", 0.9393, 0.183, 0.8061], ["Ti", 0.9671, 0.5736, 0.7861], ["O", 0.4465, 0.6543, 0.8588], ["O", 0.3028, 0.1068, 0.7491], ["Ti", 0.4895, 0.1425, 0.9379], ["Ti", 0.0156, 0.162, 0.9363], ["O", 0.6705, 0.9698, 0.8228], ["O", 0.0449, 0.826, 0.7469], ["Ti", 0.5135, 0.6147, 0.7338], ["O", 0.1714, 0.7039, 0.7708], ["O", 0.8686, 0.6741, 0.6477], ["Ti", 0.0997, 0.3613, 0.8151], ["O", 0.1447, 0.4799, 0.6956], ["Ti", 0.5871, 0.457, 0.6779], ["O", 0.9033, 0.5415, 0.7462], ["O", 0.6636, 0.3481, 0.9597], ["O", 0.8261, 0.0449, 0.9133], ["O", 0.024, 0.5202, 0.6475], ["O", 0.2634, 0.9636, 0.7988], ["Zn", 0.3103, 0.6493, 0.7711], ["Ti", 0.2922, 0.4689, 0.8655], ["O", 0.6647, 0.3587, 0.6498], ["O", 0.9899, 0.9938, 0.9606], ["O", 0.2582, 0.3416, 0.8281], ["O", 0.7911, 0.3102, 0.695], ["Ti", 0.7917, 0.1527, 0.7816], ["O", 0.676, 0.7144, 0.7546], ["O", 0.1684, 0.6472, 0.9124], ["O", 0.5316, 0.3057, 0.9133], ["O", 0.337, 0.7313, 0.9607], ["O", 0.7449, 0.517, 0.7037], ["Ti", 0.1066, 0.0075, 0.8792], ["Ti", 0.4694, 0.157, 0.7705], ["O", 0.6619, 0.8587, 0.9611], ["Ti", 0.9253, 0.6934, 0.7204], ["O", 0.7833, 0.1798, 0.8583], ["O", 0.0008, 0.0412, 0.8554], ["O", 0.1849, 0.9905, 0.6913], ["Ti", 0.6184, 0.115, 0.8368], ["Ti", 0.6321, 0.4353, 0.8192], ["O", 0.7168, 0.5587, 0.8502], ["O", 0.4621, 0.309, 0.6952], ["O", 0.7686, 0.4753, 0.7962], ["Ti", 0.3788, 0.4079, 0.7934], ["O", 0.9711, 0.9673, 0.6474], ["Ti", 0.4656, 0.2796, 0.8757], ["O", 0.5139, 0.5069, 0.6459], ["Ti", 0.2987, 0.1545, 0.7104], ["Ti", 0.1337, 0.4779, 0.9294], ["O", 0.1326, 0.8232, 0.9601], ["Ti", 0.3294, 0.9869, 0.6649], ["Ti", 0.7717, 0.3654, 0.7296], ["O", 0.9332, 0.1299, 0.6917], ["O", 0.0087, 0.712, 0.8129], ["Zn", 0.6335, 0.1746, 0.67], ["O", 0.4537, 0.0671, 0.6983], ["O", 0.4332, 0.7243, 0.7362], ["O", 0.2347, 0.4616, 0.7862], ["O", 0.0011, 0.8558, 0.9086], ["O", 0.6645, 0.5978, 0.9068], ["O", 0.5505, 0.04, 0.9635], ["O", 0.1464, 0.3194, 0.9575], ["Ti", 0.7768, 0.0005, 0.6726], ["O", 0.4537, 0.4329, 0.8686], ["O", 0.3694, 0.152, 0.9617], ["Ti", 0.6386, 0.4847, 0.9389], ["O", 0.1675, 0.834, 0.6465], ["O", 0.538, 0.5352, 0.8096], ["O", 0.7791, 0.1278, 0.6473], ["O", 0.2956, 0.1426, 0.8745], ["O", 0.4576, 0.2837, 0.7961], ["O", 0.0329, 0.6789, 0.6932], ["Ti", 0.9748, 0.829, 0.9448], ["Ti", 0.6733, 0.8269, 0.7824], ["O", 0.0512, 0.5036, 0.9612], ["O", 0.1421, 0.8824, 0.8605], ["O", 0.3125, 0.8006, 0.6928], ["O", 0.335, 0.1313, 0.6461], ["O", 0.725, 0.8184, 0.8626], ["O", 0.4896, 0.0042, 0.6464], ["O", 0.1255, 0.4391, 0.8518], ["O", 0.4866, 0.7505, 0.7967], ["O", 0.1463, 0.3059, 0.6492], ["O", 0.7263, 0.9885, 0.7631], ["Ti", 0.8261, 0.9552, 0.837], ["O", 0.622, 0.1501, 0.7964], ["Ti", 0.1721, 0.6242, 0.6742], ["Ti", 1.0, 0.8428, 0.6673], ["Ti", 0.4602, 0.9084, 0.7153], ["O", 0.4729, 0.9658, 0.8509], ["O", 0.8454, 0.1476, 0.9638], ["O", 0.4109, 0.9542, 0.7518], ["O", 0.8403, 0.274, 0.7532], ["Ti", 0.2593, 0.7954, 0.9355], ["O", 0.9835, 0.3164, 0.9142], ["Ti", 0.4606, 0.7974, 0.8343], ["O", 0.5813, 0.2676, 0.8466], ["O", 0.8901, 0.8129, 0.6985], ["O", 0.4203, 0.4552, 0.754], ["O", 0.5915, 0.2675, 0.7452]]}, "definitions": "The barrier for holes is the channel's valence edge less the insulator's, and that for electrons is the insulator's conduction edge less the channel's. By our own rule, the glass's valence edge passes over one filled level for every 20 anions, which in oxides usually puts it 0.2 to 0.7 eV under the highest, and with nitrogen can put it further. Its conduction edge passes over up to as many empty levels that are spread over fewer than ten atoms.", "run_times": ["r²SCAN and HSE06 on the channel's crystal (4 atoms): 11 s on 16 vCPUs (Intel Xeon).", "melt, quench and vibrations of the glass with PET-MAD, 6 runs (107 atoms): 1,972 to 2,102 s each on 4 vCPUs (AMD EPYC).", "r²SCAN relaxation of the glass in the DFT code, 6 runs (107 atoms): 187 to 1,146 s each on 16 vCPUs (AMD EPYC, Intel Xeon).", "levels of the glass in the DFT code, once with HSE06 and twice with dielectric-dependent PBE0, 6 runs (107 atoms): 438 to 674 s each on 16 vCPUs (AMD EPYC, Intel Xeon).", "melt and quench of the insulator on the channel with PET-MAD, 10 runs (290 atoms): 665 to 1,755 s each on 16 vCPUs (AMD EPYC, Intel Xeon).", "r²SCAN relaxation of the stack in the DFT code, 10 runs (380 atoms): 448 to 1,219 s each on 16 vCPUs (AMD EPYC, Intel Xeon)."]}